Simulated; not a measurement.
{"property": "capture of carriers at a defect's level", "host": "β-Ga₂O₃", "formula": "Ga2O3", "space_group": "C2/m", "defect": "C on a site of O next to Ca on a site of Ga", "symbol": "C_O–Ca_Ga", "level": "(0/-1)", "lies_on": "site 2 of Ga's 2 kinds (6 O at a mean 2.00 Å in the crystal) and site 3 of O's 3 kinds (3 Ga at a mean 1.87 Å in the crystal)", "method": "Every value is calculated by DFT, and not measured, in our plane-wave PAW DFT code. Each is under its method's name: the screened hybrid HSE06; DD-r²SCAN, which is r²SCAN with a share of 1/ε∞ = 0.265 of unscreened exact exchange; the middle-range hybrid HISS; or plain r²SCAN, whose gap is too narrow. The cell has 170 sites, on r²SCAN's lattice, with one mean-value k-point and smooth cutoffs centred on 510 eV (HSE06 and HISS) and 540 eV (DD-r²SCAN and r²SCAN). Each charge's start came from a search of many sites, shapes and spins in r²SCAN and HSE06, on an earlier build. HSE06 relaxed those starts. To find two states that a downhill path joins, one charge's structure is then given the other charge and relaxed. Each method relaxed both states at those spins, and followed each along the line through the minima, with closed shells kept unpolarised. Lower electronic states were searched for at both minima's structures, and not at the other points. The points take a looser SCF tolerance than the default, which moved a test's energy by under 0.2 meV. Where the carrier leaves its orbital on the defect, the difference of the two curves is extended as a straight line. Levels have Kumagai and Oba's correction (Phys. Rev. B 89, 195205), and count from that method's own band edges. The ions beyond the cell are added, as a second vibration that a point charge displaces, to the relaxation energies, Huang–Rhys factors, light, barriers and cross-sections. Cross-sections follow Alkauskas, Yan and Van de Walle (Phys. Rev. B 90, 075202), on each method's anharmonic curves. All take HSE06's electron–phonon coupling with the bands within 26 meV of the edge, uncorrected for the cell's charge, and a point charge's Sommerfeld factor at HSE06's harmonic mean mass. That analysis is by our own code. There is no spin–orbit coupling, dispersion term, vibrational entropy or narrowing of the gap by vibrations.", "lab_check": {"result": "This kind missed most of the marks that were set before it was compared with measurements. Only its levels passed. The figures are HSE06's, mostly for Si, Ge and GaN, and no gate oxide or silicon nitride was checked.", "levels": "Passed in HSE06 and DD-r²SCAN, and missed in the other two. 55 of 57 were found, and missed by 0.13 eV on average (10% of the gap), and by up to 0.67. DD-r²SCAN's missed by 0.13, HISS's by 0.18 and r²SCAN's by 0.28. Differences within a host missed by 0.14 eV, which is 90% of their mean size, though those over 0.2 eV had the right sign in 93% of pairs. The only three in oxides (Ga₂O₃ and ZnO) were all about 0.4 eV too shallow (34 to 71% of their depth). HSE06's gaps of GaN and AlN are 8% too narrow, and the other hybrids' 5 to 16% too wide. Oxides' gaps may be further off.", "relaxation_energies": "Missed. 20 were too large by 0.17 eV on average (53% of the measured mean), as an offset and not a factor, and the other hybrids' were larger still. In GaN about 0.07 eV of that comes from how the measured ones are defined. Changes within a host were good to 28%, and those over 0.1 eV had the right sign in 96% of pairs. Ten phonon energies were 37% too low, largely as they leave out the ions beyond the cell.", "light": "Missed. All 16 energies were too low, by 0.45 eV on average (17%; DD-r²SCAN's missed by 12% and HISS's by 11%) and by up to 1.3 in ZnO, though changes over 0.2 eV within a host all had the right sign. Ten widths in GaN were within 11% on average, but their order was unreliable.", "cross_sections": "Missed badly. 30 of 44 got a value. The 16 that release under three times their relaxation energy were off by a median factor of 10, and by up to 10⁵. The other 14 were off by a median factor of about 6,000, and by up to 10¹⁰ or more, nearly all too low, as were all 7 at attractive centres.", "barriers": "Missed. The cross-sections' own had a value for only 11, which missed by 0.02 eV on average, or as much as their size. Of the 16 classical barriers on the curves, 8 were under 0.1 eV, and the rest were 0.12 to 2.3 eV. So a high barrier or a small cross-section here doesn't show that the real capture is slow."}, "known_error": "A random sample, of 69 levels of 25 defects, was repeated in HSE06 in a cell about twice as large, at one k-point. In gaps over 2 eV the levels moved by 0.3% of the gap on average, the relaxation energies by 1.5% of their mean and the barriers by 5% of theirs. In narrower gaps those were 1.3%, 7% and 27%, the last mostly in a few cases. Cross-sections typically moved under twofold, but at worst by over 10⁵ (in Ge). By the later, fuller set of those repeats, about one in nine distances between the minima, and one in seven Huang–Rhys factors, moved by 10% or more. Searching 26 crossings in all coordinates changed their barriers by about 20% of their mean, and lowered 5 by over 0.1 eV. In a small cell, VASP's HSE06 repeated 172 sums of the two relaxation energies to 0.3% of their mean in the wider gaps, and to 0.5% in the narrower. In one more it ended in another electronic state, and was 55% higher. A barrier that rests on an extended curve is rough. Searching 61 defects again, with three times the random moves, found a lower state at 7 of their 183 stable charges (4%).", "definitions": "Q is the mass-weighted distance along the straight line from the higher charge's minimum (x = 0) to the lower's (x = 1). A charge's relaxation energy is its energy at the other's structure above its own minimum. Its phonon energy is from the cell's curvature along Q about that minimum, and its Huang–Rhys factor counts the phonons in its relaxation. A barrier on the curves is the least classical energy at which the two states meet, with the carrier at its band's edge. Tunnelling or a crossing off the line can make a real activation energy far lower, and a repulsive centre's field adds to it. Marcus's is (released − λ)²/4λ, for the mean relaxation energy λ, where the two are within twofold. A capture is inverted if it releases more than the final charge's relaxation energy. Light's energies are vertical ones, between the level and that band's edge. They're given where they lie in the gap and both charges keep the carrier on the defect, and don't show that it glows. A width is at half height, for a Gaussian. It takes one vibration along the line for all those in the cell, and so is narrower than they would give wherever soft and stiff ones both take part. A cross-section is for direct capture by many phonons alone, into one final structure, and is the coefficient over √(3kT/m), with the density-of-states mass. It leaves out capture through excited or hydrogen-like states, other vibrations, Auger capture and light, so a real one can be far larger. The carrier is taken to be in its band, though many oxides trap holes by themselves. A host's atom between the sites, with an empty site beside it, has sometimes just swung aside by about 1 Å, with its bonds whole. A small v is a vacancy.", "notes_with_values_in_HSE06_unless_they_name_another_method": ["In this host HSE06 traps a hole with no defect, about 0.24 eV from its band's edge. So a defect binds one only by as much as its level is deeper than that.", "Some of these results are doubtful; see the notes after them."], "band_gap_eV": {"HSE06": 4.21, "DD-r²SCAN": 5.54, "HISS": 5.39, "r²SCAN": 3.02}, "level_above_valence_band_eV": {"HSE06": 3.68, "DD-r²SCAN": 4.53, "HISS": 4.44, "r²SCAN": 2.84}, "distance_between_the_minima_u½Å": {"HSE06": 2.07, "DD-r²SCAN": 2.05, "HISS": 2.03, "r²SCAN": 2.1}, "longest_move_of_an_atom_Å": {"HSE06": 0.15, "DD-r²SCAN": 0.16, "HISS": 0.15, "r²SCAN": 0.17}, "part_of_each_relaxation_energy_from_ions_beyond_the_cell_eV": 0.3, "states": [{"charge": 0, "net_spin_μB": 1, "structure_in_HSE06": "One C lies 0.80 Å from a 3-fold site of O, with 1 O at 1.44 Å, 2 Ga at 1.96 Å and 1 Ca at 2.41 Å. One Ca lies on a 6-fold site of Ga, with 5 O at 2.17 to 2.35 Å and 1 C at 2.41 Å. Those two atoms are 2.41 Å apart.", "relaxation_energy_eV": {"HSE06": 1.16, "DD-r²SCAN": 1.23, "HISS": 1.23, "r²SCAN": 1.14}, "phonon_energy_meV": {"HSE06": 42, "DD-r²SCAN": 45, "HISS": 45, "r²SCAN": 42}, "Huang_Rhys_factor": {"HSE06": 24.0, "DD-r²SCAN": 25.0, "HISS": 25.0, "r²SCAN": 24.0}}, {"charge": -1, "net_spin_μB": 0, "structure_in_HSE06": "One C lies 0.67 Å from a 3-fold site of O, with 1 O at 1.60 Å, 2 Ga at 1.90 Å and 1 Ca at 2.30 Å. One Ca lies on a 6-fold site of Ga, with 5 O at 2.19 to 2.38 Å and 1 C at 2.30 Å. Those two atoms are 2.30 Å apart.", "relaxation_energy_eV": {"HSE06": 1.14, "DD-r²SCAN": 1.2, "HISS": 1.21, "r²SCAN": 1.05}, "phonon_energy_meV": {"HSE06": 40, "DD-r²SCAN": 42, "HISS": 42, "r²SCAN": 38}, "Huang_Rhys_factor": {"HSE06": 25.0, "DD-r²SCAN": 25.0, "HISS": 25.0, "r²SCAN": 23.0}}], "electron_capture": {"reaction": "C_O–Ca_Ga(0) + e⁻ → C_O–Ca_Ga(-1)", "centre": "neutral", "energy_released_eV": {"HSE06": 0.53, "DD-r²SCAN": 1.01, "HISS": 0.95, "r²SCAN": 0.18}, "barrier_on_the_curves_eV": {"HSE06": 0.08, "DD-r²SCAN": 0.01, "HISS": 0.01}, "Marcus's_barrier_eV": {"HSE06": 0.08, "DD-r²SCAN": 0.01, "HISS": 0.01, "r²SCAN": 0.19}, "absorbed_light_that_frees_the_carrier_eV": {"HSE06": 1.69, "DD-r²SCAN": 2.24, "HISS": 2.19, "r²SCAN": 1.32}, "direct_multiphonon_cross_section_at_300_K_cm²": {"HSE06": 2.8e-16, "DD-r²SCAN": 4.4e-15, "HISS": 3.4e-15, "r²SCAN": 3.6e-18}, "its_range_among_the_hybrids_in_decades": 1.2, "in_HSE06": {"coupling_eV_per_u½Å": 0.037, "coupling_taken_at": "C_O–Ca_Ga(-1)", "Sommerfeld_factor_at_300_K": 1.0, "coefficient_at_300_K_cm³_per_s": 6.2e-09, "cross_section_cm²": {"150 K": 1.8e-16, "450 K": 3.8e-16}, "its_activation_energy_near_300_K_eV": 0.02}}, "hole_capture": {"reaction": "C_O–Ca_Ga(-1) + h⁺ → C_O–Ca_Ga(0)", "centre": "attractive", "energy_released_eV": {"HSE06": 3.68, "DD-r²SCAN": 4.53, "HISS": 4.44, "r²SCAN": 2.84}, "barrier_on_the_curves_eV": {"DD-r²SCAN": "over 2.5"}, "Marcus's_barrier_eV": {"HSE06": 1.39, "DD-r²SCAN": 2.27, "HISS": 2.11, "r²SCAN": 0.7}, "emitted_light_eV": {"HSE06": 2.51, "DD-r²SCAN": 3.3, "HISS": 3.21, "r²SCAN": 1.7}, "its_width_at_0_K_eV": {"HSE06": 0.57, "DD-r²SCAN": 0.59, "HISS": 0.59, "r²SCAN": 0.55}, "doubts_on_the_cross_section": "In HSE06 the capture releases over three times its relaxation energy, where one vibration gives far too little, and other routes usually take over. An attractive centre often captures much faster through its hydrogen-like states.", "direct_multiphonon_cross_section_at_300_K_cm²": {"HSE06": "under 1e-24", "DD-r²SCAN": "under 1e-24", "HISS": "under 1e-24", "r²SCAN": 1.2e-20}, "in_HSE06": {"coupling_eV_per_u½Å": 0.0072, "coupling_taken_at": "C_O–Ca_Ga(0)", "Sommerfeld_factor_at_300_K": 28.0}}, "agreement_between_methods": {"the_level_lies": {"in the gap's upper half": "HSE06, DD-r²SCAN, HISS and r²SCAN"}, "the_lower_barrier_on_the_curves_is": {"the electron's": "HSE06, DD-r²SCAN, HISS and r²SCAN"}, "the_electron's_capture_is": {"not inverted": "HSE06, DD-r²SCAN, HISS and r²SCAN"}, "the_hole's_capture_is": {"inverted": "HSE06, DD-r²SCAN, HISS and r²SCAN"}, "range_of_λ_among_the_hybrids_as_percent_of_its_mean": 6}, "atoms_in_HSE06": {"orbital_that_takes_the_carrier": "By Löwdin's projections at x = 0.5 and one k-point, which can make like atoms differ, it has 70% on C1 (mostly p) and 6% on Ca1 (mostly d), and 0% on the half of the atoms that is furthest from the defect.", "bonds_and_near_distances_that_change_most_Å_from_0_to_-1": ["Ga4–O1 2.280 → 2.105", "O1–C1 1.442 → 1.603", "C1–Ca1 2.408 → 2.300", "Ga2–C1 1.960 → 1.903", "Ga1–C1 1.956 → 1.900", "Ga3–O1 2.020 → 1.971"], "columns": "atom | place at x = 0, in Å from the defect's middle | move to x = 1, in Å | moments at x = 0 and 1, in μB | Bader charges likewise", "nearest_atoms": ["C1 | -1.16 0.00 0.31 | 0.12 0.00 -0.09 | 0.61 0.00 | -0.43 -0.93", "Ca1 | 1.16 0.00 -0.31 | 0.04 0.00 0.02 | 0.09 0.00 | 1.55 1.53", "O1 | -1.26 0.00 1.75 | -0.09 0.00 0.04 | 0.09 0.00 | -1.25 -1.21", "Ga1 | -1.85 1.59 -0.61 | 0.00 -0.08 -0.01 | 0.04 0.00 | 1.80 1.74", "Ga2 | -1.84 -1.59 -0.62 | -0.01 0.08 -0.01 | 0.04 0.00 | 1.80 1.74", "O2 | 1.53 -1.83 -1.41 | 0.04 -0.01 0.00 | 0.00 0.00 | -1.37 -1.37", "O3 | 1.53 1.83 -1.41 | 0.04 0.01 0.00 | 0.00 0.00 | -1.37 -1.37", "O4 | 3.14 -0.01 0.68 | 0.04 0.00 0.04 | 0.00 0.00 | -1.36 -1.37", "O5 | 0.97 -1.69 1.31 | 0.03 -0.03 0.04 | 0.01 0.00 | -1.35 -1.35", "O6 | 0.96 1.68 1.32 | 0.03 0.03 0.03 | 0.01 0.00 | -1.35 -1.35", "Ga3 | -0.36 1.61 2.56 | -0.04 -0.05 -0.04 | 0.01 0.00 | 1.96 1.96", "Ga4 | -3.54 0.01 1.95 | 0.08 0.00 -0.03 | 0.01 0.00 | 2.02 2.03"]}, "curves_in_HSE06": {"columns": "x | Q in u½Å | the cell's energy in eV above its own minimum, of C_O–Ca_Ga(0) | of C_O–Ca_Ga(-1). Brackets mark a point that the curve leaves out, as one charge's electrons are changing their state there or before it, and a dash one that wasn't obtained.", "points": ["-1.68 | -3.48 | 2.574 | –", "-1.23 | -2.54 | 1.394 | (3.237)", "-0.80 | -1.66 | 0.602 | (2.399)", "-0.40 | -0.82 | 0.144 | 1.576", "0.00 | 0.00 | 0.000 | 0.842", "0.25 | 0.52 | 0.056 | 0.475", "0.50 | 1.03 | 0.223 | 0.210", "0.75 | 1.55 | 0.494 | 0.052", "1.00 | 2.07 | 0.867 | 0.000", "1.41 | 2.91 | 1.680 | 0.138", "1.85 | 3.84 | 2.835 | 0.598", "2.31 | 4.78 | 4.278 | 1.401", "2.79 | 5.77 | (5.983) | 2.607"]}, "host_crystal": {"primitive_cell_Å": ["0.0000 3.0398 0.0000", "-1.3888 0.0000 5.6410", "6.1283 -1.5199 0.0022"], "supercell_matrix": [[-2, -2, -1], [-4, 1, 0], [1, -1, -2]], "nearest_image_Å": 12.6, "means_over_directions_in_r²SCAN": {"optical_permittivity": 3.78, "static_permittivity": 11.0, "mean_longitudinal_optical_phonon_meV": 80}, "masses_of_one_band_and_valley_in_HSE06": {"electron": {"density_of_states": 0.27, "harmonic_mean": 0.27}, "hole": {"density_of_states": 3.7, "harmonic_mean": 3.6}}}, "notes_on_the_results": {"notes_with_values_in_HSE06_unless_they_name_another_method": ["This C_O–Ca_Ga(0) lies 0.31 eV above the lowest that was found at that charge, which lies on site 1 of O's 3 kinds (3 Ga at a mean 1.91 Å in the crystal) and site 2 of Ga's 2 kinds (6 O at a mean 2.00 Å in the crystal). The level between the two charges' lowest states, which needs a change of site, is at 3.99 eV from the valence band's edge.", "C_O–Ca_Ga(-1) is never the lowest charge (a negative U), by at least 0.32 eV: 0 and -2 are equal at 3.68 eV from the valence band's edge, though their lowest states and its own aren't all on one kind of site.", "In the search for starts this pair at -1 lay above its separated parts at every Fermi level, so there it isn't bound, and would last only while they can't move."]}, "run_times": ["HSE06 relaxation and search for lower electronic states in our DFT code, 4 runs (170 atoms): 26 to 31 s each on one H100.", "HSE06 in our DFT code: both charges' relaxations, the points of both curves, and the searches for lower electronic states (170 atoms): 233 s on one H100.", "HSE06 relaxation of the perfect supercell, and band edges in the primitive cell, in our DFT code (170 atoms): 19 s on one H200.", "HSE06 electron–phonon couplings with the band edges in our DFT code (170 atoms): 188 s on one H100.", "DD-r²SCAN in our DFT code: both charges' relaxations, the points of both curves, and the searches for lower electronic states (170 atoms): 246 s on one H100.", "DD-r²SCAN relaxation of the perfect supercell, and band edges in the primitive cell, in our DFT code (170 atoms): 17 s on one H200.", "HISS in our DFT code: both charges' relaxations, the points of both curves, and the searches for lower electronic states (170 atoms): 262 s on one H100.", "HISS relaxation of the perfect supercell, and band edges in the primitive cell, in our DFT code (170 atoms): 51 s on one H200.", "r²SCAN in our DFT code: both charges' relaxations, the points of both curves, and the searches for lower electronic states (170 atoms): 917 s on 32 vCPUs (Intel Xeon 6975P-C).", "r²SCAN relaxation of the perfect supercell, and band edges in the primitive cell, in our DFT code (170 atoms): 20 s on 32 vCPUs (AMD EPYC)."]}